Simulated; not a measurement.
{"material": "anatase TiO₂ with 3 Ce for Ti in 8 formula units, with its cations in a quasi-random order, stress-free", "wanted": "its permittivity, soft modes and gap, as a capacitor's dielectric", "series": ["anatase TiO₂ with 3 M for Ti in 8 formula units, with its cations in a quasi-random order, stress-free: M changes", "anatase TiO₂ with n times 1 Ce for Ti, with its cations in a quasi-random order, stress-free: the share changes"], "method": "Plane-wave PAW DFT in VASP 6.6.1 (a patched build, r10 and r13), at 0 K and without spin, in a neutral periodic cell, Ti₅Ce₃O₁₆. It has a cutoff of 600 eV, mostly the GW potentials, a correction for Pulay stress, and 8 k-points, moved a quarter of a step off Γ. Its cations' order is the one in that cell whose pair correlations are nearest to a random alloy's. The learned potential PET-MAD searched for distortions from 34 shaken starts, and PBEsol relaxed its lowest minimum. Each functional relaxed the atoms and the lattice itself, and went on downhill wherever a vibration at Γ was unstable, alone or with a strain, whose stiffness was taken from the learned potential. So only distortions with this cell's period were tried. Since the functionals then had different forms of the anatase cell, PBEsol relaxed another functional's form too. Each functional's values are for the lowest minimum of this phase that it reached, to within 0.5 meV per formula unit, and any force constants that it takes from PBEsol are for PBEsol's own relaxation of that form or of its start. Force constants are by central differences: along all 69 directions in PBEsol, and along the soft and polar ones (60 in r²SCAN+rVV10) in the others, with PBEsol's between the rest. Optical permittivities and Born charges are by perturbation theory, which VASP doesn't have for meta-GGAs. So each permittivity that is labelled r²SCAN+rVV10 has that functional's structure and forces, but PBEsol's optical part and Born charges on that structure. For fields of 1 MV/cm, the atoms are relaxed at fixed strain under the field's forces on their zero-field Born charges, with the symmetry that the field leaves. Gaps are on a finer mesh through Γ. A hybrid's is for the r²SCAN+rVV10 structure, as PBEsol's gap there plus the hybrid's change from it on a coarse mesh. The dielectric-dependent hybrid is PBE0 with its share of exact exchange set to 1 over PBEsol's mean optical permittivity there.", "definitions": "Permittivities are relative and at fixed strain, for one domain with classical ions at 0 K, and have no part from moving walls, hopping defects or carriers. a, b and c are the conventional axes of the ideal anatase structure, as this cell deforms them. Where it shears them, values along a, b and c are along the three perpendicular directions that lie nearest to them. A mean is a third of the trace. A numerical range is for every force constant being 0.1 eV/Å² stiffer or softer, and a permittivity is given as over a value where a direction that carries a dipole is too flat to resolve. The permittivity between two fields is the change in electric displacement over the change in field, each applied to the relaxed cell. An axis's soft mode is the lowest transverse vibration that gives at least a tenth of the ions' permittivity along it, or else the one that gives most. Where several give about a tenth, a slight change in the forces can change which that is. A negative frequency is an imaginary one. A polar distortion is one that allows a polarisation which the ions on their ideal sites wouldn't, and may be only a dopant's off-centring. Shifts are from the nearest ideal sites, less the anions' mean shift. Their polarisation has no part from the electrons, and includes that of the atoms that move around a dopant or vacancy, which isn't ferroelectricity. Space groups hold within 0.012 Å, and coordinations are Hoppe's effective ones. A cell's framework is the bonds of the cations on Ti's sites, up to 1.3 times each one's mean length. The cell counts as its phase while it keeps most of the ideal framework's bonds, gains few others, and keeps roughly its shape, so it may be tilted, distorted, or rebuilt around a dopant.", "known_errors": ["Against measurements, where the first method is judged by marks that were set beforehand. In these checks alone, a cell with any polar distortion counts as having a 1/ε of 0, since none of the measured crystals is ferroelectric.", "1/ε of rutile, anatase, SnO₂ and GeO₂ at room temperature, in r²SCAN+rVV10, PBEsol and the LDA: 7 values are off by a mean 27%, 31% and 21%, or with signs −23%, −31% and −19% (mark 20%). That misses.", "1/ε of rutile, titanates and BaZrO₃ under 50 K, in r²SCAN+rVV10, PBEsol and the LDA: 6 values are off by a mean 32%, 49% and 31%, or with signs −27%, −49% and −2.7% (mark 20%). That misses.", "1/ε between undoped oxides or their axes, in r²SCAN+rVV10, PBEsol and the LDA: 20 changes are off by 23%, 24% and 26% of their mean size (mark 50%); the sign is right in 20, 20 and 20 of 20 (mark 80%). That passes. Scored again afterwards, with each polar cell's own permittivity: 20 changes are off by 24%, 26% and 26% of their mean size; the sign is right in 20, 19 and 20 of 20.", "1/ε with doping or alloying, in rutile, perovskites and MgO, where Al in rutile has only a sign, in r²SCAN+rVV10, PBEsol and the LDA: 7 changes are off by 132%, 122% and 136% of their mean size (mark 50%); the sign is right in 8, 5 and 7 of 10 (mark 80%). That misses. Scored again afterwards, with each polar cell's own permittivity: 7 changes are off by 62%, 72% and 63% of their mean size; the sign is right in 8, 6 and 7 of 10.", "SrTiO₃'s permittivity between ±1 MV/cm at room temperature, from a fit that is probably extrapolated, and which of two directions in rutile a field lowers more, in r²SCAN+rVV10, PBEsol and the LDA: 1 value is off by 39%, 54% and 17%, or with signs 39%, 54% and 17% (mark 30%); the sign is right in 1, 1 and 1 of 1 (mark 100%). That misses.", "Undoped oxides' soft modes at room temperature, in r²SCAN+rVV10, PBEsol and the LDA: 11 values are off by a mean 17%, 27% and 15%, or with signs −14%, −27% and −9% (mark 15%). That misses.", "Undoped oxides' lattice constants at room temperature, in r²SCAN+rVV10, PBEsol and the LDA: 12 values are off by a mean 0.2%, 0.3% and 1.2%, or with signs −0.2%, −0.3% and −1.2% (mark 0.5%). That passes.", "Undoped oxides' optical permittivity, which for the first method is PBEsol's on its structure, in r²SCAN+rVV10, PBEsol and the LDA: 7 values are off by a mean 15%, 16% and 15%, or with signs 15%, 16% and 15% (mark 10%). That misses.", "Undoped oxides' gaps, mostly optical ones, in HSE06, the dielectric-dependent hybrid, r²SCAN+rVV10, PBEsol and the LDA: 18 values are off by a mean 8%, 6%, 29%, 42% and 40%, or with signs −2.6%, 3.0%, −29%, −42% and −40% (mark 10%); 11 changes are off by 38%, 20%, 38%, 48% and 43% of their mean size (mark 50%); the sign is right in 10, 11, 10, 9 and 10 of 11 (mark 80%). That passes.", "A ferroelectric cell's permittivity is that of one frozen domain. So a dopant or strain that makes it more polar can lower it here, and yet raise it at room temperature, by bringing the Curie point nearer. No such permittivity has a check against measurements.", "A finer k-mesh moved a soft mode's force constant by up to 0.1 eV/Å² in rutile, anatase and SrTiO₃, which is about 3% of a permittivity of 100, and 30% of one of 1,000. Equivalent axes can differ by as much. Four cases were repeated whole on finer meshes, which moved their gaps by under 1%.", "In the first 63 repeats in Quantum ESPRESSO, with other potentials, PBEsol's 1/ε differed by a median 3%. Soft crystals differed more: KTaO₃'s permittivity was about 330 here and 2,500 there, and BaO's 109 and 75.", "A doped cell is one arrangement, and not an average over them. So the arrangement, and the cell's shape, can decide the sign of a change, and of a trend with the share.", "The learned potential slightly favours polar forms. Of the first 135 cells that were searched again from another seed, two ended lower, by 1 and 4 meV per formula unit. "], "doubts": ["Some of these results are doubtful; see the notes after them."], "static_permittivity_along_a_b_c": {"PBEsol": [51.4, 33.1, 35.2]}, "mean_static_permittivity": {"PBEsol": 39.9}, "principal_static_permittivities": {"PBEsol": [31.5, 36.9, 51.5]}, "optical_permittivity_along_a_b_c": {"PBEsol": [7.44, 7.33, 7.06]}, "along a (the most polarisable axis in PBEsol)": {"static_permittivity's_numerical_range": {"PBEsol": [49.8, 53.4]}, "permittivity_between_fields_of_±1_MV_per_cm": {"PBEsol": 51.4}, "polarisation_gained_in_each_field_uC_per_cm2": {"PBEsol": [4.51, 4.42]}, "energy_stored_in_each_field_J_per_cm3": {"PBEsol": [2.27, 2.2]}}, "soft_mode_along_a_b_c_per_cm": {"PBEsol": [147, 180, 123]}, "its_share_of_the_ions'_permittivity": {"PBEsol": [0.19, 0.12, 0.15]}, "the_cell's_lowest_and_highest_optical_vibration_per_cm": {"PBEsol": [57, 798]}, "gap_eV": {"r²SCAN+rVV10": 1.33, "PBEsol": 1.17, "HSE06": 2.71}, "no_value": {"LDA": "In the LDA it relaxed into another structure. Its framework lost 4 of its 48 bonds and gained 11, and its cell stretched 71% more one way than another.", "dielectric-dependent hybrid": "The electrons' response to a field didn't converge in PBEsol.", "r²SCAN+rVV10": "The electrons' response to a field didn't converge in PBEsol."}, "space_group": {"r²SCAN+rVV10": "P1, with a polar distortion", "PBEsol": "P1, with a polar distortion"}, "a_b_c_A": {"r²SCAN+rVV10": [3.534, 3.804, 11.032], "PBEsol": [3.525, 3.809, 11.022]}, "angles_deg": {"r²SCAN+rVV10": [80.9, 96.4, 92.4], "PBEsol": [80.7, 96.6, 92.3]}, "volume_per_formula_unit_A3": {"r²SCAN+rVV10": 36.38, "PBEsol": 36.26}, "mean_polar_shift_of_Ti_along_a_b_c_A": {"r²SCAN+rVV10": [-0.075, -0.088, -0.106], "PBEsol": [-0.071, -0.088, -0.107]}, "polarisation_of_the_ions'_shifts_by_formal_charges_uC_per_cm2": {"r²SCAN+rVV10": 24.2, "PBEsol": 24.7}, "what_explains_them_in_r²SCAN+rVV10": {"by_element": {"Ce": {"mean_bond_A": 2.319, "shortest_bond_A": 2.175, "coordination": 7.0, "largest_shift_A": 1.06}, "Ti": {"mean_bond_A": 1.906, "shortest_bond_A": 1.819, "coordination": 4.9, "largest_shift_A": 1.03}, "O": {"largest_shift_A": 1.59}}, "framework's_bonds": {"ideal": 48, "lost": 3, "new": 7}, "valence_edge": {"over_the_mean_potential_at_the_oxygen_cores_eV": 122.64, "elements'_shares": {"O": 0.91, "Ti": 0.07}}, "conduction_edge": {"over_the_mean_potential_at_the_oxygen_cores_eV": 123.97, "elements'_shares": {"Ce": 0.98}}}, "changes": {"from": "anatase TiO₂, stress-free", "1000 over the mean static permittivity": {"PBEsol": 5.7, "methods_agree_on_the_sign": "only one method"}, "the permittivity between fields of ±1 MV/cm along the most polarisable axis": {"PBEsol": -11.2, "methods_agree_on_the_sign": "only one method"}, "the gap, in eV": {"r²SCAN+rVV10": -1.22, "PBEsol": -0.97, "HSE06": -0.98, "methods_agree_on_the_sign": "yes"}}, "r²SCAN+rVV10_structure": {"cell_A": [[3.45, 3.728, 0.13], [3.606, -3.85, -0.536], [0.581, -0.766, -10.99]], "fractional_positions": {"Ce": "0.2043 0.5122 0.5189; 0.2192 0.9274 0.7604; 0.6851 0.6150 0.2527", "Ti": "0.6983 0.0265 0.4778; 0.1926 0.1022 0.2850; 0.8982 0.9953 0.9930; 0.7205 0.3864 0.7845; 0.3794 0.4730 0.9881", "O": "0.9546 0.3157 0.3370; 0.9811 0.5816 0.6957; 0.8145 0.0381 0.8155; 0.4288 0.8409 0.3429; 0.2287 0.1800 0.9369; 0.4660 0.2949 0.4109; 0.4503 0.2957 0.6759; 0.0005 0.9471 0.1708; 0.4618 0.8323 0.5819; 0.1112 0.6932 0.9556; 0.4950 0.6237 0.8269; 0.9589 0.1415 0.5785; 0.6234 0.7428 0.0552; 0.9224 0.8044 0.4147; 0.7313 0.2960 0.9718; 0.3739 0.3340 0.1690"}}, "notes_on_the_results": {"doubts": ["From some starts the learned potential relaxed the anatase cell into another structure, which it put about 71 meV per formula unit lower, so that cell is probably only metastable.", "The anatase cell is partly rebuilt, since its framework has 7 bonds that the ideal phase lacks.", "The anatase cell is at the edge of what counts as that phase, since in r²SCAN+rVV10 and PBEsol its bonds or its shape have changed by more than the search itself allowed.", "In PBEsol the cell is polar, so its permittivity may be a frozen ferroelectric's, and far from that at room temperature."]}, "run_times": ["a search with the learned potential PET-MAD (24 atoms): 183 s on 16 vCPUs (AMD EPYC).", "PBEsol relaxation in VASP, 4 runs (24 atoms): 291 to 1,003 s each on 16 vCPUs (AMD EPYC).", "PBEsol forces on displaced atoms in VASP, 12 runs (24 atoms): 1,736 to 3,670 s each on 16 vCPUs (AMD EPYC, Intel Xeon).", "r²SCAN+rVV10 relaxation in VASP, 19 runs (24 atoms): 1,066 to 2,144 s each on 16 vCPUs (AMD EPYC, Intel Xeon).", "PBEsol permittivity and Born charges by perturbation theory in VASP, 2 runs (24 atoms): 643 to 1,449 s each on 16 vCPUs (AMD EPYC).", "r²SCAN+rVV10 forces on displaced atoms in VASP, 18 runs (24 atoms): 1,242 to 3,029 s each on 16 vCPUs (AMD EPYC, Intel Xeon).", "LDA relaxation in VASP, 5 runs (24 atoms): 990 to 1,305 s each on 16 vCPUs (AMD EPYC, Intel Xeon).", "perturbation theory in VASP, with no result: 3,515 s on 16 vCPUs (Intel Xeon).", "r²SCAN+rVV10 levels on a fine mesh in VASP (24 atoms): 4,555 s on 16 vCPUs (AMD EPYC).", "PBEsol relaxation under constant forces in VASP, 2 runs (24 atoms): 267 to 330 s each on 16 vCPUs (AMD EPYC).", "PBEsol levels on a fine mesh in VASP, 2 runs (24 atoms): 951 to 1,836 s each on 16 vCPUs (AMD EPYC, Intel Xeon).", "HSE06 single point in VASP (24 atoms): 1,173 s on 32 vCPUs (AMD EPYC).", "r²SCAN+rVV10 permittivity and Born charges in finite fields in VASP (24 atoms): 2,601 s on 32 vCPUs (Intel Xeon).", "a relaxation with the learned potential PET-MAD (24 atoms): 33 s on 8 vCPUs (Intel Xeon)."]}